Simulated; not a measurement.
{"formula": "Ni5GeSb", "space_group": "P4/mmm", "property": "relaxed structure and formation energy", "method": {"name": "r²SCAN", "program": "dft", "known_error": "On alloys and other crystals with few anions or none in our tests, it missed measured formation enthalpies by 0.05 eV per atom and volumes by 1.5% on average. Its competing phases and elements may have used any of our builds. Put on one zero, their energies agreed within 0.13 meV per atom in nine of ten, but about one magnetic run in fifty ended in another state."}, "notes": ["A learned potential took the relaxation's first steps, and DFT finished it. No distortion of lower symmetry was looked for, except any that an order of spins or orbitals brings, so the crystal may be unstable against one.", "The values with spin–orbit coupling rest on a further run, with no atom moved. All the others leave it out.", "The hull is built from a list of measured and predicted phases of these elements, in the same method. Most of those were relaxed by a learned potential and then loosely by DFT, which in a few left the potential's cell as it was.", "In our tests the cohesive energies of 22 transition metals missed by 0.4 eV per atom on average, and a compound carries its elements' errors in proportion.", "The states at the Fermi level are averaged over about 0.1 eV.", "A label such as Ni1 counts that element's sites, in the structure's order.", "The formation energy is relative to ferromagnetic fcc Ni, diamond Ge and rhombohedral Sb.", "Our list of phases has no other structure of this formula, so none was compared."], "structure": {"cell": {"a": 3.744, "c": 6.376}, "sites": [["Ni", "1a", 0, 0, 0], ["Ni", "4i", 0, 0.5, 0.2807], ["Ge", "1b", 0, 0, 0.5], ["Sb", "1c", 0.5, 0.5, 0]], "relaxed_in": "r²SCAN", "before_relaxation": {"source": "a calculated one from the Alexandria database", "space_group": "P4/mmm", "cell": {"a": 3.779, "c": 6.471}, "sites": [["Ni", "1a", 0, 0, 0], ["Ni", "4i", 0, 0.5, 0.2811], ["Ge", "1b", 0, 0, 0.5], ["Sb", "1c", 0.5, 0.5, 0]]}}, "values": {"formation_energy_eV_per_atom": -0.149, "energy_above_hull_meV_per_atom": 63, "cohesive_energy_eV_per_atom": 4.39, "band_gap_eV": 0.0, "states_at_fermi_level_per_eV_per_atom": 0.48, "unenhanced_sommerfeld_coefficient_mJ_per_K2_per_mol_of_atoms": 1.12, "density_g_per_cm3": 9.06, "volume_Å3_per_atom": 12.77, "magnetic_order": "none", "formation_energy_with_spin_orbit_eV_per_atom": -0.147, "band_gap_with_spin_orbit_eV": 0.0, "states_at_fermi_level_with_spin_orbit_per_eV_per_atom": 0.48, "dimensions_of_bonding": 3, "is_polar": false, "nearest_neighbours_Å": {"Ni–Ge": 2.34, "Ni–Ni": 2.59, "Ni–Sb": 2.59}, "neighbours": {"Ni1": "8 Ni at 2.59 Å and 4 Sb at 2.65 Å [cuboctahedron]", "Ni2": "2 Ge at 2.34 Å (106° apart), 7 Ni (2 at 2.59, 4 at 2.65 and 1 at 2.80 Å) and 2 Sb at 2.59 Å", "Ge": "8 Ni at 2.34 Å [cube]", "Sb": "12 Ni (8 at 2.59 and 4 at 2.65 Å) [cuboctahedron]"}, "shortest_distances_of_other_pairs_Å": {"Ge–Ge": 3.74, "Sb–Sb": 3.74}, "lowest_mixture_of_other_formulas": [{"formula": "Ni3Ge", "space_group": "Pm-3m", "share_of_atoms": 0.571, "formation_energy_eV_per_atom": -0.244, "structure_is_from": "the Materials Project"}, {"formula": "NiSb", "space_group": "P6_3/mmc", "share_of_atoms": 0.286, "formation_energy_eV_per_atom": -0.255, "structure_is_from": "the Materials Project"}, {"formula": "Ni", "share_of_atoms": 0.143}], "energy_above_that_mixture_meV_per_atom": 63}, "notes_on_the_results": {"notes": ["No lower state came from starting with parallel spins."]}, "run_times": {"relaxation_and_ground_state": ["The learned potential PET-OMat, first guess at the structure, which DFT may not use (7 atoms): 10 s on 4 vCPUs (Intel Xeon).", "r²SCAN single point, 5 runs (7 atoms): from 5 s (384 k-points, light settings) to 10 s (384 k-points, spin-polarised, light settings) on 4 vCPUs (Intel Xeon), summing to 38 s.", "r²SCAN relaxation (7 atoms, 392 k-points, 6 steps): 12 s on 4 vCPUs (Intel Xeon).", "r²SCAN single point with band energies (7 atoms, 486 k-points, bands at 233 k-points): 15 s on 4 vCPUs (Intel Xeon).", "r²SCAN single point with density of states (7 atoms, 216 k-points, 1,728-point k-mesh for the density of states): 12 s on 4 vCPUs (Intel Xeon).", "r²SCAN+SOC single point with density of states (7 atoms, 216 k-points, 1,728-point k-mesh for the density of states): 19 s on 16 vCPUs (Intel Xeon).", "Together these used 11 vCPU-minutes."]}}